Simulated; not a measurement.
{"material": "Pnma PtSi(101) on I4/mcm TiSb₂(101)", "family": "joints between two conductors", "design": {"substrate": "TiSb2", "film": "PtSi", "fit": 1}, "method": "One abrupt interface between two stoichiometric slabs in vacuum, at 0 K, with the film strained to the substrate. Indices are on the axes of each space group's standard setting. Each crystal was relaxed beforehand in r²SCAN+rVV10 in VASP. The learned potential PET-MAD ranked its faces and endings, and with D3 chose the arrangement, and but for magnetic metals and some other magnets set the film's thinning and inner displacements and each slab's far face, which DFT holds as they are. r²SCAN+rVV10 in our DFT code (PAW, 480 eV, dipole correction) relaxed up to 6 Å on each side of the interface, and the same atoms of each slab alone, for up to three pairs of endings. The values are those of the pair with the highest work of separation less the cost of its two cuts, which is the potential's less what the bare slabs gain in DFT.", "check_against_measurements": {"summary": "The works were compared with published values for 30 pairs. The 6 pairs of solid elements, whose values rest on estimated surface energies, were 0.27 J/m² off (root mean square), but the 24 of a metal on a carbide, nitride or boride, mostly measured as liquid drops and then raised by 28% (the median by which the solid metals' calculated surface energies exceed their liquids' measured surface tensions), were 1.3 J/m² too high on average, and their differences hardly beat predicting none (1.15 against 1.26 J/m²). The work functions of 41 faces, nearly all of elements, were 0.31 eV off, and 0.11 eV too low on average. Works between other compounds, and the distance, are unchecked. About a fifth of the library was added after this comparison: most of its magnets, ordered alloys and semimetals, every crystal of over 24 atoms, and those with Pr, Nd or a noble gas.", "properties": {"work of separation": {"bar": "missed, with an error in a change of 1.18 J/m², against a bar of 0.45 and 1.44 for predicting no change", "least_change_taken_as_resolved": "1.45 J/m²"}, "contact potential": {"bar": "missed, with an error in a change of 0.41 eV, against a bar of 0.30 and 0.82 for predicting no change", "least_change_taken_as_resolved": "0.45 eV"}}}, "warnings": ["Nothing tests how far the two crystals would react in time, or whether this interface could be grown. Other faces, endings or oxygen contents can give very different values."], "substrate": {"formula": "TiSb2", "space_group": "I4/mcm", "lattice_lengths_A": [6.677, 6.677, 5.785], "face": "(101)", "cells_in_the_ending": 1, "outer_planes_before_relaxing": "Sb, Ti at 0.4 Å, Sb at 0.9 Å, Sb at 2.2 Å", "on_the_relaxed_bare_face": "each element's outermost atom lies at a depth of 0.0 Å for Sb and 0.5 Å for Ti", "bare_work_function_eV": 4.32}, "film": {"formula": "PtSi", "space_group": "Pnma", "lattice_lengths_A": [5.611, 3.606, 5.932], "face": "(101)", "cells_in_the_ending": 1, "outer_planes_before_relaxing": "Pt₂Si, Si at 0.9 Å, Si at 1.7 Å, Pt₂Si at 2.5 Å", "on_the_relaxed_bare_face": "each element's outermost atom lies at a depth of 0.0 Å for Si and 0.5 Å for Pt", "note": "The lattice lengths are the unstrained crystal's, and the bare levels the strained film's.", "bare_work_function_eV": 5.07}, "fit": "3 cells of PtSi(101) on 3 of TiSb₂(101), with [1-1-1] along [10-1], in 88.5 Å² and 126 atoms; the film is strained by +1.3% and −1.1% in the plane and −0.2% along its normal", "values": {"work_of_separation_J_per_m2": 2.04, "shortest_distance_across_A": 2.54, "contact_potential_eV": 0.75}, "standard_errors": {}, "definitions": {"work_of_separation_J_per_m2": "The energy to part the interface into two relaxed slabs, with the film still strained.", "shortest_distance_across_A": "The shortest distance between an atom of the substrate and one of the film.", "contact_potential_eV": "The film's work function less the substrate's, on the bare faces that join."}, "search": ["the learned potential PET-MAD, with D3's dispersion, relaxed 32 placings, and has a work of separation of 2.19 J/m² for this one", "TiSb₂ ends, before relaxing and in one cell of its face, in Sb, Ti at 0.4 Å, Sb at 0.9 Å, Sb at 2.2 Å", "PtSi ends, before relaxing and in one cell of its face, in Pt₂Si, Si at 0.9 Å, Si at 1.7 Å, Pt₂Si at 2.5 Å"], "other_endings": [], "bonding": "shortest distance across 2.54 Å (Pt–Sb, the film's atom first); contacts within 1.17 times their covalent radii and 0.7 Å of both atoms' shortest: Pt–Sb 7.9 per nm² at 2.54–2.85 Å, Pt–Ti 5.7 per nm² at 2.59–3.38 Å, Si–Ti 2.3 per nm² at 2.76–2.77 Å, Si–Sb 2.3 per nm² at 2.84–2.92 Å", "structure": {"cell_A": [[7.048, 5.327, 0.0], [-9.563, 5.327, 0.0], [0.0, 0.0, 38.4]], "symbols": "Sb Ti Sb Sb Ti Sb Sb Ti Sb Sb Ti Sb Sb Ti Sb Sb Ti Sb Sb Ti Sb Sb Ti Sb Sb Ti Sb Sb Ti Sb Sb Ti Sb Sb Ti Sb Sb Ti Sb Sb Ti Sb Sb Ti Sb Sb Ti Sb Sb Ti Sb Sb Ti Sb Pt Pt Si Si Si Si Pt Pt Pt Pt Si Si Si Si Pt Pt Pt Pt Si Si Si Si Pt Pt Pt Pt Si Si Si Si Pt Pt Pt Pt Si Si Si Si Pt Pt Pt Pt Si Si Si Si Pt Pt Pt Pt Si Si Si Si Pt Pt Pt Pt Si Si Si Si Pt Pt Pt Pt Si Si Si Si Pt Pt", "substrate_atoms": 54, "positions_from_the_learned_potential_A": [[0.06, 5.63, 7.16], [-2.78, 6.15, 7.66], [-1.42, 8.7, 7.81], [1.23, 8.11, 9.11], [-4.26, 5.17, 9.77], [-1.49, 5.93, 10.16], [-1.5, 8.5, 11.46], [-5.78, 3.99, 11.88], [1.3, 6.44, 12.33], [-1.79, 5.74, 13.65], [-0.27, 8.18, 14.1], [-4.55, 3.64, 14.5], [0.99, 6.21, 15.88], [-1.76, 7.0, 16.28], [-0.28, 9.4, 16.79], [-4.86, 3.44, 18.13], [-3.29, 5.85, 18.38], [-0.52, 6.46, 18.89], [-5.48, 5.63, 7.16], [-8.32, 6.15, 7.66], [2.61, 3.37, 7.81], [-4.31, 8.11, 9.11], [6.82, 5.17, 9.77], [-7.03, 5.93, 10.16], [2.53, 3.17, 11.46], [-4.27, 9.31, 11.88], [-4.24, 6.44, 12.33], [-7.33, 5.74, 13.65], [3.77, 2.87, 14.11], [-3.03, 8.97, 14.53], [-4.48, 6.22, 15.74], [-7.35, 6.98, 16.17], [3.79, 4.08, 16.94], [-3.07, 8.78, 18.25], [0.84, 0.64, 18.49], [-5.91, 6.65, 18.46], [5.6, 5.63, 7.16], [2.75, 6.15, 7.66], [-2.93, 3.37, 7.81], [-0.28, 2.78, 9.11], [1.28, 5.17, 9.77], [4.05, 5.93, 10.16], [-3.01, 3.17, 11.46], [-0.25, 3.99, 11.88], [-0.21, 1.11, 12.33], [3.74, 5.74, 13.65], [-1.77, 2.86, 14.09], [1.02, 3.69, 14.5], [-0.49, 0.87, 15.73], [3.69, 6.99, 16.23], [-1.77, 4.07, 16.74], [0.84, 3.48, 17.97], [2.21, 5.83, 18.66], [-1.87, 1.35, 18.46], [0.38, 2.59, 31.13], [3.93, 5.3, 31.1], [-8.35, 5.66, 31.24], [2.81, 3.22, 30.55], [2.21, 5.96, 29.67], [-0.04, 1.81, 28.99], [1.12, 3.95, 28.73], [-8.76, 4.89, 28.71], [2.24, 6.05, 27.21], [1.91, 1.63, 27.16], [3.06, 3.74, 27.05], [-1.73, 10.22, 26.33], [0.18, 2.26, 25.58], [1.76, 5.2, 24.9], [6.09, 5.54, 24.74], [2.59, 2.87, 24.72], [0.21, 2.3, 23.17], [3.66, 4.97, 23.21], [-8.59, 5.29, 22.95], [2.57, 2.95, 22.31], [1.97, 5.57, 21.34], [-0.34, 1.37, 20.91], [0.92, 3.44, 20.66], [-2.06, 9.73, 20.74], [-2.81, 4.36, 31.13], [0.74, 7.08, 31.1], [-1.98, 2.11, 31.24], [-0.38, 5.0, 30.55], [-0.98, 7.74, 29.67], [-3.23, 3.59, 28.99], [-2.07, 5.72, 28.73], [-2.38, 1.34, 28.71], [-0.95, 7.82, 27.21], [-1.28, 3.4, 27.16], [-0.13, 5.52, 27.05], [4.64, 6.67, 26.33], [-3.0, 4.04, 25.58], [-1.41, 6.94, 24.88], [2.91, 7.32, 24.73], [-0.59, 4.66, 24.68], [-3.01, 4.1, 23.18], [0.56, 6.73, 23.08], [-2.19, 1.79, 23.02], [-0.52, 4.64, 22.22], [-1.24, 7.44, 21.52], [-3.48, 3.27, 20.81], [-2.29, 5.35, 20.74], [4.29, 6.26, 20.84], [-6.0, 6.14, 31.13], [-2.45, 8.85, 31.1], [-5.17, 3.88, 31.24], [-3.57, 6.77, 30.55], [5.4, 4.19, 29.67], [-6.42, 5.36, 28.99], [-5.26, 7.5, 28.73], [-5.57, 3.12, 28.71], [5.43, 4.27, 27.21], [-4.46, 5.18, 27.16], [-3.32, 7.29, 27.05], [1.45, 8.44, 26.33], [-6.19, 5.81, 25.58], [-4.61, 8.75, 24.89], [-0.27, 9.05, 24.74], [-3.79, 6.43, 24.72], [-6.23, 5.76, 23.19], [-2.72, 8.53, 23.19], [-5.36, 3.52, 22.85], [-3.74, 6.44, 22.29], [5.11, 3.89, 21.37], [-6.75, 4.94, 20.8], [-5.52, 7.11, 20.93], [1.18, 8.02, 20.57]], "relaxed_positions_A": [[0.06, 5.63, 7.16], [-2.78, 6.15, 7.66], [-1.42, 8.7, 7.81], [1.23, 8.11, 9.11], [-4.26, 5.17, 9.77], [-1.49, 5.93, 10.16], [-1.5, 8.5, 11.46], [-5.78, 3.99, 11.88], [1.3, 6.44, 12.33], [-1.79, 5.74, 13.65], [-0.26, 8.19, 14.1], [-4.54, 3.65, 14.5], [1.0, 6.22, 15.89], [-1.72, 7.02, 16.3], [-0.26, 9.42, 16.79], [-4.84, 3.45, 18.11], [-3.29, 5.85, 18.42], [-0.49, 6.47, 18.95], [-5.48, 5.63, 7.16], [-8.32, 6.15, 7.66], [2.61, 3.37, 7.81], [-4.31, 8.11, 9.11], [6.82, 5.17, 9.77], [-7.03, 5.93, 10.16], [2.53, 3.17, 11.46], [-4.27, 9.31, 11.88], [-4.24, 6.44, 12.33], [-7.33, 5.74, 13.65], [3.79, 2.88, 14.09], [-3.01, 8.98, 14.5], [-4.46, 6.24, 15.74], [-7.3, 7.0, 16.18], [3.84, 4.06, 16.9], [-3.03, 8.79, 18.25], [0.85, 0.69, 18.5], [-5.91, 6.74, 18.5], [5.6, 5.63, 7.16], [2.75, 6.15, 7.66], [-2.93, 3.37, 7.81], [-0.28, 2.78, 9.11], [1.28, 5.17, 9.77], [4.05, 5.93, 10.16], [-3.01, 3.17, 11.46], [-0.25, 3.99, 11.88], [-0.21, 1.11, 12.33], [3.74, 5.74, 13.65], [-1.77, 2.87, 14.07], [1.02, 3.69, 14.49], [-0.48, 0.9, 15.72], [3.73, 7.03, 16.21], [-1.75, 4.09, 16.74], [0.82, 3.48, 18.0], [2.24, 5.81, 18.67], [-1.89, 1.24, 18.44], [0.38, 2.6, 31.17], [3.93, 5.32, 31.14], [-8.35, 5.68, 31.28], [2.81, 3.24, 30.59], [2.21, 5.98, 29.72], [-0.04, 1.82, 29.03], [1.12, 3.96, 28.77], [-8.75, 4.91, 28.75], [2.24, 6.06, 27.25], [1.92, 1.64, 27.2], [3.06, 3.75, 27.09], [-1.73, 10.23, 26.37], [0.19, 2.28, 25.62], [1.77, 5.19, 24.95], [6.09, 5.54, 24.77], [2.59, 2.86, 24.76], [0.2, 2.28, 23.21], [3.67, 5.0, 23.24], [-8.58, 5.29, 22.99], [2.59, 2.96, 22.36], [1.99, 5.55, 21.41], [-0.33, 1.38, 20.91], [0.94, 3.45, 20.71], [-2.06, 9.75, 20.75], [-2.81, 4.38, 31.17], [0.75, 7.09, 31.14], [-1.97, 2.12, 31.28], [-0.37, 5.01, 30.59], [-0.98, 7.75, 29.72], [-3.22, 3.6, 29.03], [-2.06, 5.74, 28.77], [-2.38, 1.36, 28.75], [-0.95, 7.84, 27.25], [-1.27, 3.42, 27.2], [-0.13, 5.53, 27.09], [4.64, 6.68, 26.37], [-3.0, 4.05, 25.62], [-1.4, 6.94, 24.92], [2.9, 7.32, 24.77], [-0.58, 4.65, 24.71], [-2.99, 4.09, 23.22], [0.56, 6.74, 23.11], [-2.19, 1.79, 23.04], [-0.53, 4.63, 22.27], [-1.2, 7.45, 21.51], [-3.47, 3.29, 20.84], [-2.29, 5.36, 20.76], [4.3, 6.29, 20.84], [-5.99, 6.16, 31.17], [-2.44, 8.87, 31.14], [-5.16, 3.9, 31.28], [-3.56, 6.79, 30.59], [5.4, 4.2, 29.72], [-6.41, 5.38, 29.03], [-5.25, 7.51, 28.77], [-5.57, 3.13, 28.75], [5.43, 4.29, 27.25], [-4.46, 5.19, 27.2], [-3.31, 7.31, 27.09], [1.46, 8.46, 26.37], [-6.19, 5.83, 25.62], [-4.6, 8.73, 24.93], [-0.28, 9.05, 24.78], [-3.77, 6.42, 24.75], [-6.22, 5.74, 23.25], [-2.69, 8.53, 23.21], [-5.35, 3.52, 22.9], [-3.73, 6.44, 22.33], [5.09, 3.88, 21.46], [-6.77, 4.94, 20.76], [-5.55, 7.08, 20.99], [1.22, 8.05, 20.58]], "largest_force_eV_per_A": 0.019}, "run_times": ["structure search with the learned potential PET-MAD and D3 (126 atoms): 184 s on 16 vCPUs (AMD EPYC).", "r²SCAN+rVV10 relaxation of a slab in our DFT code, 3 runs (54 to 126 atoms): 52 to 225 s each on 16 vCPUs (AMD EPYC).", "r²SCAN+rVV10 single point of a slab in our DFT code, 3 runs (54 to 126 atoms): 49 to 297 s each on 16 vCPUs (AMD EPYC)."]}